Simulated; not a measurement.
{"formula": "La2Ni2O5", "space_group": "C2/c", "property": "orbital make-up of the electronic states", "method": {"name": "r²SCAN+U (U = 2.4 eV on Ni), with Löwdin's projections of the states", "program": "our DFT code", "known_error": "In our tests on eleven compounds of Cr to Ni, VASP's U, which acts on other orbitals than our DFT code's, gave the d states 1 to 9 points more of the valence edge, in one made the lowest empty state another band's, and moved the d states' centre up by up to 0.4 eV and the anion's p down by up to 0.6 in the five where those were compared, while another choice of orbitals often changes a share by 10 to 60% of itself."}, "notes": ["Our DFT code projects the states on free atoms' orbitals, made orthogonal by Löwdin's method, and our own script averages over energy, so counts and shares are approximate.", "A shell's centre is the mean energy of the middle 80% of its filled states, over all its element's atoms, and its marks are the means around their 10% and 90% points. Its count includes its share of the bonds, so a formally empty shell has one too.", "What a shell has below the lowest energy that is counted, as in the 2s bands of N, O and F, is left out, so its count can be short.", "Energies are from the valence-band top, and states are counted down to −12 eV. A shell may have gaps between its marks, so its centre is a mean and needn't be a level. Weight in a distant band can pull a mark far out, and the centre too.", "The U lowers the filled states of the shell that it acts on and raises the empty ones, so these figures depend on its size.", "The shares of the highest filled and the lowest empty state are means over any states that are degenerate with them. Those within 0.3 eV can differ, since a flatter band nearby can outweigh that state.", "The rest of the states lies in shells that aren't named, such as most elements' outer s, or in no orbital, as between the atoms. Most metals' empty p shells aren't projected on, so their neighbours' counts and shares take in part of that weight.", "The d shell of La is wide enough to take in part of the neighbours' states, so its weight in the filled states can be too high.", "The f shell of La is empty in the free atom, so its count is mixed in from other states, and its weight in the filled states depends much on the projection.", "The remaining notes are on the crystal's structure and ground state.", "In our tests on oxides of divalent Mn or Ni, the gap in r²SCAN with a U was mostly too narrow, by up to 1.8 eV.", "r²SCAN+U can choose the wrong magnetic order, or give one to a crystal that really has none."], "caution": "The crystal's structure or ground state is in some doubt; see the notes after the results.", "values": {"filled_shells": {"La 5d": {"electrons_per_atom": 1.2, "centre_eV": -3.1, "lower_mark_eV": -5.0, "upper_mark_eV": -0.9}, "La 4f": {"electrons_per_atom": 0.2, "centre_eV": -2.15, "lower_mark_eV": -4.4, "upper_mark_eV": -0.6}, "Ni 3d": {"electrons_per_atom": 8.3, "centre_eV": -2.4, "lower_mark_eV": -4.9, "upper_mark_eV": -0.6}, "O 2p": {"electrons_per_atom": 4.9, "centre_eV": -2.8, "lower_mark_eV": -5.1, "upper_mark_eV": -0.7}}, "shares_within_0.3_eV_of_the_valence_band_top_percent": {"O 2p": 55, "Ni 3d": 38, "La 5d": 2, "La 4f": 1, "the rest": 4}, "shares_within_0.3_eV_of_the_conduction_band_bottom_percent": {"Ni 3d": 64, "O 2p": 22, "La 5d": 5, "La 4f": 2, "the rest": 7}, "shares_of_the_highest_filled_state_percent": {"O 2p": 59, "Ni 3d": 34, "La 5d": 3, "La 4f": 1, "the rest": 3}, "shares_of_the_lowest_empty_state_percent": {"Ni 3d": 74, "O 2p": 13, "La 5d": 3, "La 4f": 1, "the rest": 9}}, "structure": {"cell": {"a": 7.843, "b": 7.814, "c": 7.506, "beta": 94.43}, "sites": [["La", "8f", 0.2484, 0.2382, 0.2493], ["Ni", "4a", 0, 0, 0], ["Ni", "4b", 0, 0.5, 0], ["O", "4e", 0, 0.5581, 0.25], ["O", "8f", 0.0314, 0.2327, 0.456], ["O", "8f", 0.2318, 0.0361, 0.9754]], "relaxed_in": "r²SCAN+U (U = 2.4 eV on Ni)", "starting_structure": "a calculated one from the Materials Project"}, "ground_state": {"method": "r²SCAN+U", "program": "our DFT code", "energy_above_hull_meV_per_atom": 92, "magnetic_order": "antiferromagnetic"}, "notes_on_the_results": {"notes": ["The remaining notes are on the crystal's structure and ground state.", "Another structure of this formula, one from the Materials Project in space group Ima2, lies 15 meV per atom below the crystal.", "The electrons with a U may settle in several states, and this is the lowest that a search found in this cell."]}, "run_times": {"this_property": ["Our DFT code, r²SCAN+U single point with density of states (18 atoms, 100 k-points, 800-point k-mesh for the density of states, spin-polarised): 9.4 min on 16 vCPUs (AMD EPYC)."]}}